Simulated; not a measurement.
{"step": "Ru(Me-amd)(CO)* → Ru(CO)* + Me-amd*", "abbreviations": {"Me-amd": "N,N'-dimethylacetamidinate, C4H9N2"}, "face": "RuAl(110)", "about": "Part of a network of reactions for the thermal atomic layer deposition of RuAl on itself. The slab was cut from the crystal at rev-vdW-DF2's lattice (a = 2.993 Å), and is 6.3 Å thick, with its lowest 50% of atoms held and Al and Ru outermost. In rev-vdW-DF2 its surface energy is 42% above that of the lowest face that was tried, (100), at chemical potentials midway between those of the film's equilibria with its two neighbouring solids. In rev-vdW-DF2's tests of this slab with Cl, CO and an adatom, a finer k-mesh than the energies' moved an energy of adsorption by up to 0.007 eV (0.4%), a wider cell (where the site was the same) by 0.01 eV (0.6%), and more held layers by 0.05 eV (2.7%), where the percentages are of those energies' mean size. The clean slab has no moment in rev-vdW-DF2, but r²SCAN+rVV10 has a magnetic state that is 1 meV an atom lower, which isn't used.", "method": "Plane-wave PAW DFT in our DFT code. rev-vdW-DF2 made the structures and vibrations, from starts that learned potentials proposed, and r²SCAN+rVV10, optB88-vdW and RPBE are single points on those structures. optB88-vdW is close kin to rev-vdW-DF2, so their agreement shows little, and RPBE has no dispersion, so it binds large fragments too weakly. A star marks what is adsorbed. Each fragment is alone in its cell on a clean face, where a film that grows is crowded and rough. Energies are electronic, with no zero-point energy unless they say so. The slab is Al32Ru32, with its lowest 32 atoms held, in a cell of 1.01 nm² by 25 Å, with a dipole correction. Its k-mesh is 2×2 shifted for structures and 3×3 for energies, which are extrapolated from a Gaussian smearing of 0.2 eV. Each energy had a search for lower electronic states. rev-vdW-DF2's also tested for a magnet, and the other methods have spin only where it found one. Wavenumbers are with the slab held still, so by the reduced mass the stretch of a bond to one of its atoms is too low, by up to about half where that atom is much the lighter. Reactants and products are each at their lowest found, and apart, from runs that aren't among those timed here. Atoms count as bonded within 1.22 times the sum of their covalent radii plus 0.1 Å, and hollows of different stacking aren't told apart.", "search": "The learned potential PET-MAD began 64 scans, and refined the lowest, which it also tried at 24 other places. Another learned potential climbed from 32 copies of the lowest tops. DFT tried 1 of the lowest paths, and a lower one may exist. Moves between sites and conformers are taken to be faster than the step. One calculator jumped between all these structures, which is the likely cause of any warning on its trajectory's energy.", "known_errors": ["Against 15 barriers of small molecules on Ru, Rh, Ir and NiAl, derived from measurements (three are those of functionals that match molecular beams, one of them RPBE), the mean absolute error was 0.41 eV (46% of the mean size) in rev-vdW-DF2, 0.50 (55%) in r²SCAN+rVV10, 0.35 (39%) in optB88-vdW and 0.16 (18%) in RPBE. On average rev-vdW-DF2 put the 7 from the gas 0.56 eV (77%) too low, the 5 splittings on the surface 0.29 eV (31%) too low and the 3 recombinations 0.28 eV (22%) too high. In rev-vdW-DF2, 29 differences between them of over 0.2 eV (0.87 on average) were 58% off, and 86% had the right sign. So rev-vdW-DF2 missed our pass mark (0.2 eV and 25%, with differences under 50% off and 85% right in sign). RPBE met it. Trends between faces are barely tested. No measured case had a halogen, a precursor or a large ligand, or was on Mo or a silicide.", "In all 26 whole reactions that were checked against tabulated enthalpies (of metal halides, carbonyls and RuO₄), all four methods put the way from the gaseous precursor to the film too far uphill, by a mean 1.6 to 1.9 eV a molecule (47% to 57% of the mean size). Their spread doesn't show this error, and how it's shared among the steps is unknown.", "A random 162 steps were searched again on PET-MAD alone, about three times as hard and from another seed. In rev-vdW-DF2 its top was over 0.1 eV lower (about 14% of a typical barrier) in 24, and that much higher in 11. Only 10 of the lower ones were converged saddles that lead to the products, and those were at most 0.5 eV lower.", "As a test of the program alone, VASP made r²SCAN+rVV10 single points on the same structures for 1099 steps of smaller fragments without spin. Its barriers differed from our DFT code's by a mean 0.004 eV (0.6% of their mean size), and by at most 0.03."], "outcome": "The top is a saddle that was converged on DFT's forces, with a negative curvature along its mode. DFT relaxations from its two sides gave the structures before and after it. Those could stop at 0.05 eV/Å, so either may be a shelf and no true minimum.", "top_above_the_reactants_eV": {"rev-vdW-DF2": 0.67, "r²SCAN+rVV10": 0.71, "optB88-vdW": 0.63, "RPBE": 0.62, "range": "0.09 eV, 14% of their mean size (0.08 eV without RPBE)"}, "reaction_energy_eV": {"rev-vdW-DF2": 0.53, "r²SCAN+rVV10": 0.59, "optB88-vdW": 0.5, "RPBE": 0.25, "range": "0.34 eV, 73% of their mean size (0.09 eV without RPBE)", "signs": "agree"}, "rates": {"about": "By transition-state theory, at kT/h over the highest in free energy of the top and the two sides, with no tunnelling, diffusion or count of equivalent paths. Where two fragments meet, a constant is per site, and is to be multiplied by both coverages. The adsorbate's atoms vibrate harmonically on a rigid slab, with imaginary modes and those under 50 cm⁻¹ raised to that, which understates the entropy of what is loosely bound.", "°C": [200, 300, 400], "forward": {"rev-vdW-DF2_zero_point_change_to_the_top_eV": -0.01, "rev-vdW-DF2_prefactor_over_the_top_at_300_°C_per_s": "6.5e+12", "log10_rate_constant_per_s": {"rev-vdW-DF2": [5.7, 7.0, 7.9], "r²SCAN+rVV10": [5.4, 6.7, 7.6], "optB88-vdW": [6.2, 7.4, 8.2], "RPBE": [6.3, 7.4, 8.3], "range": [0.9, 0.7, 0.7], "range_without_RPBE": [0.8, 0.7, 0.6]}}, "backward": {"rev-vdW-DF2_zero_point_change_to_the_top_eV": -0.01, "rev-vdW-DF2_prefactor_over_the_top_at_300_°C_per_s": "9.7e+11", "log10_rate_constant_per_s": {"rev-vdW-DF2": [10.6, 10.8, 11.0], "r²SCAN+rVV10": [10.8, 11.0, 11.2], "optB88-vdW": [10.8, 11.0, 11.1], "RPBE": [8.2, 8.9, 9.3], "range": [2.6, 2.1, 1.9], "range_without_RPBE": [0.2, 0.2, 0.2]}}}, "in_rev-vdW-DF2": {"apart": {"Ru(Me-amd)(CO)*": "Ru to 2 Al and 2 Ru; N to 1 Ru (×2); C to 1 Al and 2 Ru; O to 1 Ru", "Ru(CO)*": "Ru to 2 Al and 2 Ru; C to 1 Al and 2 Ru; O to 1 Ru", "Me-amd*": "N to 1 Ru (×2)"}, "along_the_path": {"before": {"eV_against_the_top_on_the_structures_mesh": -0.67, "parting_Ru1–N12_Å": 2.1, "bonded": "Ru to 2 Al and 2 Ru; N to 1 Ru (×2); C to 1 Al and 2 Ru; O to 1 Ru"}, "top": {"eV_against_the_top_on_the_structures_mesh": 0.0, "parting_Ru1–N12_Å": 2.96, "bonded": "Ru to 2 Al and 2 Ru; N to 1 Ru; N to 1 Al and 1 Ru; C to 1 Al and 2 Ru; O to 1 Ru"}, "after": {"eV_against_the_top_on_the_structures_mesh": -0.07, "parting_Ru1–N12_Å": 3.38, "bonded": "Ru to 2 Al and 2 Ru; N to 1 Ru; N to 1 Al and 1 Ru; C to 1 Al and 2 Ru; O to 1 Ru"}}, "at_the_top": {"bonds_to_the_slab_Å": {"Ru1–Al(s)": [2.45, 2.45], "Ru1–Ru(s)": [2.61, 2.8], "N6–Ru(s)": [2.08], "N12–Ru(s)": [2.21], "N12–Al(s)": [2.4], "C17–Ru(s)": [2.03, 2.35], "C17–Al(s)": [2.3], "O18–Ru(s)": [2.29]}, "own_bonds_Å": {"C2–N6": 1.47, "N6–C7": 1.33, "C7–C8": 1.51, "C7–N12": 1.38, "N12–C13": 1.48, "Ru1–C17": 1.96, "C17–O18": 1.25}, "bader_charge_e": -1.88, "bader_charges_e": {"Ru1": -0.51, "C2": 0.31, "N6": -1.08, "C7": 0.92, "C8": 0.01, "N12": -1.15, "C13": 0.31, "C17": 0.27, "O18": -1.09}, "work_function_eV": {"clean": 4.91, "with_it": 3.85}, "d_band_centre_of_the_bonded_atoms_when_clean_eV": -0.83, "largest_move_of_a_slab_atom_Å": 0.18, "wavenumbers_cm-1": "112i 55 99 106 110 117 164 170 183 194 209 218 224 242 264 292 348 380 385 445 504 516 523 602 787 943 988 1010 1070 1080 1090 1107 1119 1300 1348 1363 1398 1404 1408 1416 1421 1432 1441 1458 1464 2884 2892 2936 2939 2948 2974 2978 3015 3049", "structure_Å": "Ru1 0.00 0.00 1.81; C2 -0.98 -4.01 2.91; H3 -1.81 -3.30 3.10; H4 -0.59 -4.38 3.87; H5 -1.38 -4.87 2.36; N6 0.07 -3.39 2.09; C7 0.96 -2.61 2.71; C8 0.83 -2.34 4.20; H9 -0.22 -2.26 4.49; H10 1.28 -3.16 4.79; H11 1.34 -1.41 4.48; N12 2.04 -2.12 2.03; C13 3.17 -1.68 2.87; H14 3.32 -2.35 3.73; H15 3.07 -0.64 3.22; H16 4.10 -1.73 2.28; C17 -1.94 -0.06 1.54; O18 -2.85 -0.58 2.23; Al(s) -0.87 -1.20 -0.14; Al(s) 0.86 1.44 0.02; Ru(s) -1.75 1.34 0.08; Ru(s) 1.68 -1.06 0.12; Ru(s) -0.02 -3.58 0.02; Al(s) 2.59 -3.48 0.13; Ru(s) -3.48 -1.07 0.08"}}, "run_times": ["a search for a fragment's poses with the learned potential PET-MAD (82 atoms): 584 s on 16 vCPUs (Intel Xeon).", "a search for a step's saddles with the learned potential PET-MAD (82 atoms): 3,781 s on 16 vCPUs (Intel Xeon).", "rev-vdW-DF2 search for a saddle and its ends in our DFT code, with the learned potential PET-MAD choosing the steps, 2 runs (82 atoms): 345 to 472 s each on 16 vCPUs (AMD EPYC, Intel Xeon).", "rev-vdW-DF2 relaxation of a slab in our DFT code (64 atoms): 22 s on 16 vCPUs (AMD EPYC).", "rev-vdW-DF2 single point on a slab in our DFT code, with a search for lower electronic states, 3 runs (64 to 82 atoms): 15 to 615 s each on 16 vCPUs (AMD EPYC, Intel Xeon).", "r²SCAN+rVV10 single point on a slab in our DFT code, with a search for lower electronic states, 2 runs (64 to 82 atoms): 202 to 347 s each on 16 vCPUs (Intel Xeon).", "optB88-vdW single point on a slab in our DFT code, with a search for lower electronic states, 2 runs (64 to 82 atoms): 29 to 168 s each on 16 vCPUs (AMD EPYC, Intel Xeon).", "RPBE single point on a slab in our DFT code, with a search for lower electronic states, 2 runs (64 to 82 atoms): 24 to 38 s each on 16 vCPUs (AMD EPYC).", "searches for saddles and their ends with a learned potential, and not DFT (82 atoms): 41 s on one shared H100.", "rev-vdW-DF2 force constants of an adsorbate by finite differences in our DFT code, 3 runs (82 atoms): 481 to 1,844 s each on 16 vCPUs (AMD EPYC, Intel Xeon)."]}